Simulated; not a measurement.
{"formula": "BeAl2SiN4", "space_group": "I-42m", "property": "electric field gradients and quadrupole couplings", "method": {"name": "r²SCAN", "program": "dft", "known_error": "In our tests on 74 crystals, 83 quadrupole couplings of various elements lay typically 10% from the measured ones, and within 25% four times in five, though small ones can be far off."}, "notes": ["The gradients are for atoms at rest. Vzz is the tensor's principal value of largest size. A coupling is the size of eQVzz/h, for the isotope's tabulated quadrupole moment Q (Stone, IAEA, INDC(NDS)-0833, 2021).", "The remaining notes are on the crystal's structure and ground state.", "The gap in r²SCAN is typically 20 to 30% too narrow, by our tests."], "values": {"sites": {"Be": {"Vzz_1e21_V_per_m2": 0.154, "asymmetry": 0.0, "isotope": "9Be", "quadrupole_coupling_size_MHz": 0.197, "highest_NQR_line_MHz": 0.098}, "Al": {"Vzz_1e21_V_per_m2": -0.76, "asymmetry": 0.0, "Vzz_axis": "along c", "isotope": "27Al", "quadrupole_coupling_size_MHz": 2.7, "highest_NQR_line_MHz": 0.811}, "Si": {"Vzz_1e21_V_per_m2": 0.48, "asymmetry": 0.0}, "N": {"Vzz_1e21_V_per_m2": 1.94, "asymmetry": 0.61, "isotope": "14N", "quadrupole_coupling_size_MHz": 0.958, "highest_NQR_line_MHz": 0.864}}}, "structure": {"cell": {"a": 4.22, "c": 8.446}, "sites": [["Be", "2a", 0, 0, 0], ["Al", "4d", 0, 0.5, 0.25], ["Si", "2b", 0, 0, 0.5], ["N", "8i", 0.2435, 0.2435, 0.3831]], "relaxed_in": "r²SCAN", "starting_structure": "a calculated one from the Alexandria database"}, "ground_state": {"method": "r²SCAN", "program": "dft", "energy_above_hull_meV_per_atom": 50, "magnetic_order": "none"}, "notes_on_the_results": {"notes": ["By Löwdin's projections, Al's p orbital along the axis of Vzz holds 0.44 electrons, and the two across it 0.44 each on average. These counts move charge from anions to cations, so they compare only between sites with like neighbours, and to about 0.03 electron. In our tests an imbalance of under 0.2 electron followed the gradient poorly."]}, "run_times": {"this_property": ["r²SCAN single point with electric field gradients (8 atoms, 600 k-points): 6 s on 4 vCPUs (AMD EPYC).", "r²SCAN single point (8 atoms, 600 k-points): 6 s on 4 vCPUs (AMD EPYC).", "Together these used 48 vCPU-seconds."]}}